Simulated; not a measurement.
{"formula": "Al2TiO5", "space_group": "Cmcm", "property": "elastic stiffness", "method": {"name": "r²SCAN, from the stresses under strains of about 1% with the atoms relaxed, at 0 K", "program": "dft", "known_error": "In our tests of r²SCAN on semiconductors and insulators without moments, the bulk modulus was typically 6% from the measured one (167 crystals), and the shear modulus 4%, mostly too high (57)."}, "notes": ["The constants are the independent ones, in Voigt's notation, with x along a and y in the plane of a and b.", "The first three moduli are a polycrystal's, as Hill's means of Reuss's and Voigt's bounds, and they give the sound speeds and the Debye temperature. The hydrostatic bulk modulus is a single crystal's, in the limit of zero pressure. The minimum conductivity is Cahill's estimate of what vibrations alone would carry in the same solid fully disordered, at high temperature, and isn't the crystal's.", "An elastically stable crystal can still have unstable vibrations.", "The remaining notes are on the crystal's structure and ground state.", "In a wide-gap oxide of Ti, V, Nb, Ta, Mo or W, the gap in r²SCAN is typically 0 to 15% below the measured edge of absorption, by our tests."], "structure": {"cell": {"a": 3.592, "b": 9.346, "c": 9.67}, "sites": [["Al", "8f", 0, 0.1405, 0.0557], ["Ti", "4c", 0, 0.8159, 0.25], ["O", "4c", 0, 0.2359, 0.25], ["O", "8f", 0, 0.0445, 0.617], ["O", "8f", 0, 0.3125, 0.5665]], "relaxed_in": "r²SCAN", "starting_structure": "a calculated one from the Materials Project"}, "values": {"bulk_modulus_GPa": 203, "shear_modulus_GPa": 105, "young_modulus_GPa": 268, "poisson_ratio": 0.28, "elastically_stable": true, "elastic_constants_GPa": {"C11": 373, "C12": 148, "C13": 167, "C22": 353, "C23": 89.4, "C33": 313, "C44": 108, "C55": 142, "C66": 77.3}, "density_g_per_cm3": 3.72, "hydrostatic_bulk_modulus_GPa": 200, "bulk_modulus_bounds_GPa": [200, 205], "shear_modulus_bounds_GPa": [102, 108], "universal_anisotropy_index": 0.32, "bulk_over_shear_modulus": 1.93, "young_moduli_along_x_y_z_GPa": [253, 292, 236], "linear_compressibilities_along_x_y_z_per_TPa": [0.98, 1.88, 2.14], "longitudinal_sound_speed_km_per_s": 9.59, "transverse_sound_speed_km_per_s": 5.31, "mean_sound_speed_km_per_s": 5.91, "debye_temperature_K": 813, "minimum_lattice_thermal_conductivity_W_per_m_K": 2.4}, "measured": ["Measured: Poisson's ratio 0.3 (300 to 1260 K, mean over range, likely microcracked ceramic).", "Measured: Poisson's ratio 0.2.", "Measured: Young's modulus 17 GPa (ceramic).", "Measured: density 3.73 g/cm³ (298 K).", "Measured: density 3.68 g/cm³.", "Measured: density 3.702 g/cm³."], "ground_state": {"method": "r²SCAN", "program": "dft", "energy_above_hull_meV_per_atom": 22, "magnetic_order": "none"}, "run_times": {"this_property": ["r²SCAN relaxation in a fixed cell for the elastic constants, 7 runs (16 atoms, 108 k-points): from 12 s (2 steps) to 53 s (7 steps) on 16 vCPUs, summing to 3.2 min."]}}